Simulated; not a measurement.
{"formula": "MnFeTe4", "space_group": "P2/m", "property": "electric field gradients and quadrupole couplings", "method": {"name": "r²SCAN+rVV10", "program": "dft", "known_error": "In our tests on 74 crystals, none a known magnet or with a U, 83 quadrupole couplings lay typically 10% from the measured ones, but small ones can be far off, and in four salts with nearly degenerate d orbitals Fe's Mössbauer splittings were mostly 1.6 to 3 times too large."}, "notes": ["The gradients are for atoms at rest. Vzz is the tensor's principal value of largest size. A coupling is the size of eQVzz/h, for the isotope's tabulated quadrupole moment Q (Stone, IAEA, INDC(NDS)-0833, 2021). A site's number counts its element's sites in the structure's order.", "Spin–orbit coupling is left out, which can move the gradients at and beside Te. In our tests it moved some heavy elements' by next to nothing, and Bi's in Bi₂Se₃ by over half.", "The gradients are those of the magnetic state, whose order, uneven filling of the orbitals or slight distortion can give a site a gradient or an asymmetry that the structure's symmetry forbids. Where it makes a site's atoms differ, the largest is given. An NQR line leaves out the hyperfine field of that order, which would split it.", "The remaining notes are on the crystal's structure and ground state.", "r²SCAN+rVV10 can give a metal moments that are too large, or that the real one lacks, and can choose the wrong order."], "caution": "Some of these results are doubtful; see the notes after them.", "values": {"sites": {"Mn": {"Vzz_1e21_V_per_m2": -0.43, "asymmetry": 0.77, "Vzz_axis": "towards a neighbouring Te", "isotope": "55Mn", "quadrupole_coupling_size_MHz": 3.45, "highest_NQR_line_MHz": 0.948}, "Fe": {"Vzz_1e21_V_per_m2": 12.6, "asymmetry": 0.15}, "Te1": {"Vzz_1e21_V_per_m2": 4.53, "asymmetry": 0.02}, "Te2": {"Vzz_1e21_V_per_m2": 6.16, "asymmetry": 0.54}}}, "structure": {"cell": {"a": 5.813, "b": 3.948, "c": 6.649, "beta": 89.67}, "sites": [["Mn", "1a", 0, 0, 0], ["Fe", "1f", 0, 0.5, 0.5], ["Te", "2m", 0.2464, 0, 0.342], ["Te", "2n", 0.2582, 0.5, 0.8301]], "relaxed_in": "r²SCAN+rVV10", "starting_structure": "a calculated one from the Alexandria database"}, "ground_state": {"method": "r²SCAN+rVV10", "program": "dft", "energy_above_hull_meV_per_atom": 48, "magnetic_order": "ferromagnetic"}, "notes_on_the_results": {"notes": ["By Löwdin's projections, Mn's d orbitals hold 5.52 electrons, and dxy + dx²−y² − (dxz + dyz)/2 − dz² is −0.01, with z along the axis of Vzz. These counts move charge from anions to cations, so they compare only between sites with like neighbours, and to about 0.03 electron. A positive imbalance makes Vzz more positive, but uneven p orbitals, which aren't counted, often outweigh it.", "At Fe, Te1 and Te2, a coarser mesh of k-points may change the gradient by up to a quarter, or by 0.04 × 10²¹ V/m² where it is small."]}, "run_times": {"this_property": ["r²SCAN+rVV10 single point with electric field gradients, 2 runs (6 atoms, spin-polarised): 1.9 min (1,210 k-points) and 4.2 min (2,520 k-points) on 16 vCPUs (Intel Xeon).", "r²SCAN+rVV10 single point (6 atoms, 588 k-points, spin-polarised): 2.3 min on 16 vCPUs (Intel Xeon).", "Together these used 2.2 vCPU-hours."]}}